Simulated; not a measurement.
{"formula": "Y6GaBi2", "space_group": "P-62m", "property": "Bader charges", "method": {"name": "r²SCAN+rVV10, with Bader's analysis of the density", "program": "our DFT code", "known_error": "In our tests on over 100 crystals, our DFT code's and VASP's mean charges of an element differed by 0.01 e in the median, and by about 0.3 e at most, in perchlorates, where our DFT code's match a calculation with all the electrons."}, "notes": ["A Bader charge is not an oxidation state: in a salt it's usually smaller, and in an alloy it also counts how the atoms share the space.", "Our own script averages the atoms' charges, and gives any maximum of the density on a bond between two like atoms of a non-metal or metalloid to those atoms.", "Electrons between the atoms, as in an electride, count as an atom's unless the density has a maximum there.", "The values leave out spin–orbit coupling.", "The remaining notes are on the crystal's structure and ground state.", "r²SCAN+rVV10 can give a metal moments that are too large, or that the real one lacks, and can choose the wrong order."], "values": {"mean_charges_e": {"Y": 1.18, "Ga": -2.74, "Bi": -2.17}, "mean_basin_volumes_Å3": {"Y": 21.4, "Ga": 38.2, "Bi": 45.2}}, "structure": {"cell": {"a": 8.23, "c": 4.382}, "sites": [["Y", "3f", 0.4039, 0, 0], ["Y", "3g", 0.7596, 0, 0.5], ["Ga", "1a", 0, 0, 0], ["Bi", "2d", "1/3", "2/3", 0.5]], "relaxed_in": "r²SCAN+rVV10", "starting_structure": "a calculated one, made by putting other elements into a structure from the Materials Project or the Crystallography Open Database and relaxing it with the learned potential PET-OMat"}, "ground_state": {"method": "r²SCAN+rVV10", "program": "our DFT code", "energy_above_hull_meV_per_atom": 0, "magnetic_order": "ferromagnetic"}, "run_times": {"this_property": ["Our DFT code, r²SCAN+rVV10 single point with Bader charges (9 atoms, 396 k-points, spin-polarised): 54 s on 16 vCPUs (AMD EPYC)."]}}